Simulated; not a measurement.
{"material": "amorphous SiO₂/largely crystalline HfO₂ with an oxide layer of 75% Zr and 25% Ga", "family": "dipole layers between amorphous silica and largely crystalline hafnia", "design": {"dopant": "Ga", "codopant": "Zr", "share": 75}, "added_cations_1e14_per_cm2": {"Ga": 1.81, "Zr": 5.44}, "method": "Learned potentials made this structure. NEP89 quenched the two films, and PET-MAD relaxed them, and then, with every mass set to 25 u, melted the middle of the stack at 5000 K, held it at 3200 K for 4.5 ps, cooled it to 1400 K in 9 ps and then to 100 K, and relaxed it. r²SCAN at 500 eV (PAW, Γ point, dipole correction) then relaxed it for up to 12 steps, towards 0.12 eV/Å. Atoms tagged 0 stayed where the potentials put them, and those tagged 2 moved as one body. The undoped stacks' and crystalline oxides' values were calculated beforehand in the DFT code, with the same PAW files. A threshold shift is the vacuum step of a blank, which is the same stack with a layer of HfO₂, less this stack's.", "check_against_measurements": "This method missed its check: for six elements, differences between mean shifts were 0.32 V off, where 0.25 was allowed and predicting no change gives 0.44. That supports a large change's direction, and not its size. The other quantities are unchecked. No measured shift was compared for Ga. No measured shift was compared for Zr.", "limits": "There is no silicon channel, gate metal or fixed charge, and the layer was put at the interface by hand. The potentials have no explicit long-range electrostatics. PET-MAD's energies favour large dipoles more than r²SCAN's do, so it probably exaggerates differences between layers. The slab's free faces can set its gap. The melt's height is fixed by an assumed volume for each oxide, which the added thickness mostly repeats.", "note": "This is one small glass. Its step scatters from glass to glass by 0.6 to 1.2 V, depending on the layer, so only the mean of many is a prediction. A state's shares are as the DFT code divides it among the atoms, and another division would give other shares.", "zero_of_the_shifts": "The blank only adds HfO₂ to HfO₂, which should shift nothing, yet its vacuum step lies 0.26 ± 0.05 V from that of the stack with no layer, for an unknown cause. So the zero of these shifts is unsure by about that much, and those from the blank were mostly more negative than the measured ones. This layer's mean shift is negative from the blank and positive from the stack with no layer, so the calculation doesn't show which way it moves a threshold.", "threshold_shift_of_all_cells_V": {"mean": -0.152, "standard_error": 0.068, "cells": 128, "mean_from_the_stack_with_no_layer": 0.113}, "r2SCAN": {"vacuum_step_hafnia_less_silica_eV": -0.63, "slab_gap_eV": 3.875, "highest_filled_state_shares": {"O": 0.95, "Si": 0.0, "Hf": 0.05, "Zr": 0.0, "Ga": 0.0}, "lowest_empty_state_shares": {"O": 0.33, "Si": 0.04, "Hf": 0.01, "Zr": 0.58, "Ga": 0.04}, "threshold_shift_V": -1.199, "largest_force_left_eV_per_angstrom": 0.1, "dopants": {"Ga": {"effective_coordination_number": 3.79, "oxygen_bond_angstrom": 1.848, "share_of_its_oxygens_on_Si": 0.75, "share_of_its_oxygens_on_Hf": 0.25}, "Zr": {"effective_coordination_number": 4.64, "oxygen_bond_angstrom": 2.046, "share_of_its_oxygens_on_Si": 0.48, "share_of_its_oxygens_on_Hf": 0.59}}, "Si_O_Si_bridges": 37, "oxygens_on_one_Si": 22, "O_O_bonds": 0}, "structure_from_the_learned_potentials": {"cell_angstrom": [10.5, 10.5, 29.0], "elements": "O O Si O O Si O O O O Si Si O Si O O Si Si Si O Si O O O Si Si O O O O Si Si O O O O Si O O O O O Si O Si Si O Si O O O O Si O O O O O O O O Si O Si Si Si O O Si O O O O O Hf O O O O O O Hf Hf Hf Hf O Hf Hf O O O O O O O Hf O Hf O O O O O O Hf O Hf Hf O O Hf O Hf O O O O O Hf Hf Hf O O Hf O O O Hf O O O Hf Hf O O Hf O O O O Hf Hf O O O O O Zr O O Zr O O Zr Zr Zr O O Ga O O O Zr O O Ga O", "tags": "10011100110111100111001010010100011010000001010000110001011001111111010121122121211112211111222221211221122211222122111111112222111221221211222211111111111111111111111", "positions_angstrom": [[0.736, 5.551, 11.789], [4.109, 6.675, 7.392], [1.584, 4.051, 7.915], [6.179, 0.568, 12.205], [6.884, 5.626, 11.392], [1.268, 4.185, 11.128], [2.352, 7.379, 5.639], [8.678, 5.124, 7.532], [3.647, 1.579, 10.488], [8.873, 3.849, 9.65], [1.629, 8.667, 6.36], [9.893, 4.621, 15.518], [6.172, 3.965, 19.168], [1.345, 8.95, 9.472], [1.269, 1.178, 13.057], [1.655, 8.47, 7.986], [7.398, 9.168, 8.448], [0.374, 7.133, 11.77], [9.236, 10.324, 10.443], [2.502, 3.664, 12.096], [3.836, 0.393, 6.217], [2.869, 3.189, 7.447], [4.872, 2.869, 12.667], [0.127, 3.354, 7.751], [4.012, 4.252, 12.305], [7.943, 5.652, 6.168], [7.91, 9.407, 5.348], [9.048, 1.371, 9.994], [6.96, 10.434, 7.528], [9.412, 10.326, 12.066], [5.672, 6.67, 7.812], [6.789, 10.482, 5.908], [5.194, 10.15, 5.667], [0.004, 9.829, 9.611], [6.334, 6.578, 14.469], [5.534, 3.272, 6.574], [5.291, 5.366, 14.756], [0.074, 8.82, 5.872], [6.182, 8.06, 8.508], [6.534, 6.389, 6.481], [7.602, 4.289, 5.296], [2.514, 9.981, 5.965], [3.943, 3.288, 6.218], [2.581, 9.908, 9.794], [9.007, 8.393, 6.074], [8.217, 7.76, 20.005], [3.984, 0.674, 7.823], [2.973, 6.073, 6.386], [8.116, 2.613, 7.199], [3.692, 1.853, 5.463], [0.11, 3.044, 11.443], [1.656, 4.267, 9.571], [9.042, 3.619, 8.047], [3.614, 4.779, 5.564], [7.008, 1.477, 5.263], [4.451, 4.952, 10.939], [8.846, 6.849, 5.521], [1.121, 7.673, 10.433], [8.881, 5.668, 14.803], [8.65, 8.45, 7.673], [5.913, 5.393, 8.78], [3.852, 0.356, 9.435], [1.509, 7.574, 17.881], [9.138, 2.765, 10.788], [5.38, 9.773, 11.58], [5.963, 4.846, 10.295], [9.237, 7.358, 11.83], [6.319, 3.268, 10.175], [7.038, 2.917, 6.033], [7.912, 9.551, 9.93], [1.665, 5.462, 7.137], [6.213, 8.445, 11.99], [0.489, 6.002, 23.731], [1.384, 4.448, 17.988], [8.105, 3.932, 18.711], [8.129, 7.743, 21.722], [5.408, 0.748, 21.917], [6.89, 8.596, 16.598], [8.173, 2.491, 23.676], [1.569, 9.361, 19.611], [0.483, 2.502, 23.736], [3.131, 0.735, 16.303], [2.815, 7.718, 19.562], [7.931, 6.868, 16.162], [8.034, 9.988, 15.672], [0.482, 9.505, 23.737], [6.881, 4.242, 23.304], [5.146, 5.637, 18.25], [7.372, 1.105, 14.794], [9.125, 6.367, 19.802], [4.22, 9.27, 19.99], [4.103, 5.889, 20.058], [8.129, 4.24, 21.718], [8.173, 9.488, 23.682], [5.408, 4.248, 21.913], [1.631, 7.753, 23.308], [0.158, 0.75, 21.92], [5.262, 2.157, 18.593], [2.879, 7.759, 21.721], [5.053, 2.094, 16.588], [9.39, 4.666, 17.154], [8.129, 0.74, 21.724], [5.408, 7.751, 21.915], [6.359, 0.43, 19.034], [2.552, 4.394, 16.359], [0.156, 7.752, 21.921], [4.293, 2.498, 22.203], [6.879, 7.743, 23.306], [1.475, 10.172, 16.543], [7.661, 2.266, 17.878], [1.629, 0.752, 23.311], [8.178, 5.987, 23.677], [9.544, 2.497, 22.205], [0.895, 5.238, 15.582], [5.732, 2.496, 23.731], [2.924, 9.504, 23.681], [1.341, 2.712, 20.143], [3.216, 1.259, 18.269], [8.529, 0.842, 19.184], [5.483, 9.137, 18.333], [2.548, 4.191, 19.714], [3.843, 4.088, 18.06], [4.058, 2.561, 20.168], [1.994, 0.922, 19.803], [2.88, 4.251, 21.717], [2.93, 6.003, 23.672], [2.927, 2.506, 23.679], [9.546, 5.997, 22.204], [0.088, 0.69, 18.958], [1.478, 6.042, 19.929], [8.355, 8.356, 14.329], [9.542, 9.5, 22.208], [6.878, 0.743, 23.308], [4.541, 9.949, 16.839], [5.736, 5.996, 23.727], [4.296, 5.999, 22.199], [9.02, 2.648, 19.984], [0.158, 4.247, 21.919], [8.913, 10.336, 17.376], [4.392, 5.512, 16.106], [1.634, 4.25, 23.306], [4.292, 9.5, 22.206], [5.731, 9.496, 23.734], [2.879, 0.757, 21.724], [5.194, 10.058, 9.968], [0.831, 8.017, 13.056], [4.284, 7.455, 18.088], [3.16, 1.14, 12.48], [9.823, 10.45, 14.645], [9.026, 9.194, 19.927], [0.315, 9.391, 17.876], [3.993, 0.999, 14.356], [2.432, 2.626, 15.763], [5.679, 2.09, 14.755], [7.394, 7.066, 12.673], [0.244, 6.109, 18.272], [6.81, 7.737, 19.287], [6.155, 4.011, 14.76], [9.878, 9.023, 13.406], [9.512, 7.58, 17.224], [3.887, 9.82, 12.218], [9.874, 3.154, 14.798], [9.93, 1.63, 13.549], [8.238, 2.581, 12.145], [6.991, 5.655, 17.416], [6.402, 2.217, 11.591], [4.13, 5.232, 13.581]]}, "structure_after_r2SCAN": {"cell_angstrom": [10.5, 10.5, 29.0], "elements": "O O Si O O Si O O O O Si Si O Si O O Si Si Si O Si O O O Si Si O O O O Si Si O O O O Si O O O O O Si O Si Si O Si O O O O Si O O O O O O O O Si O Si Si Si O O Si O O O O O Hf O O O O O O Hf Hf Hf Hf O Hf Hf O O O O O O O Hf O Hf O O O O O O Hf O Hf Hf O O Hf O Hf O O O O O Hf Hf Hf O O Hf O O O Hf O O O Hf Hf O O Hf O O O O Hf Hf O O O O O Zr O O Zr O O Zr Zr Zr O O Ga O O O Zr O O Ga O", "tags": "10011100110111100111001010010100011010000001010000110001011001111111010121122121211112211111222221211221122211222122111111112222111221221211222211111111111111111111111", "positions_angstrom": [[0.831, 5.536, 11.798], [4.109, 6.675, 7.392], [1.584, 4.051, 7.915], [6.248, 0.493, 12.089], [6.935, 5.532, 11.36], [1.299, 4.161, 11.122], [2.352, 7.379, 5.639], [8.678, 5.124, 7.532], [3.756, 1.572, 10.467], [8.878, 3.854, 9.642], [1.629, 8.667, 6.36], [9.92, 4.735, 15.249], [6.185, 4.053, 18.953], [1.386, 8.931, 9.481], [1.28, 1.142, 12.98], [1.655, 8.47, 7.986], [7.398, 9.168, 8.448], [0.458, 7.116, 11.746], [9.262, 10.317, 10.413], [2.54, 3.595, 12.047], [3.836, 0.393, 6.217], [2.869, 3.189, 7.447], [4.945, 2.86, 12.583], [0.127, 3.354, 7.751], [4.043, 4.203, 12.236], [7.943, 5.652, 6.168], [7.91, 9.407, 5.348], [9.156, 1.364, 9.927], [6.96, 10.434, 7.528], [9.436, 10.324, 12.026], [5.672, 6.67, 7.812], [6.789, 10.482, 5.908], [5.194, 10.15, 5.667], [0.004, 9.732, 9.612], [6.349, 6.641, 14.323], [5.534, 3.272, 6.574], [5.317, 5.434, 14.62], [0.074, 8.82, 5.872], [6.182, 8.06, 8.508], [6.534, 6.389, 6.481], [7.602, 4.289, 5.296], [2.514, 9.981, 5.965], [3.943, 3.288, 6.218], [2.562, 9.965, 9.8], [9.007, 8.393, 6.074], [8.231, 7.877, 19.808], [3.984, 0.674, 7.823], [2.973, 6.073, 6.386], [8.116, 2.613, 7.199], [3.692, 1.853, 5.463], [0.116, 3.049, 11.43], [1.668, 4.26, 9.562], [9.042, 3.619, 8.047], [3.614, 4.779, 5.564], [7.008, 1.477, 5.263], [4.474, 4.912, 10.876], [8.846, 6.849, 5.521], [1.273, 7.646, 10.442], [8.894, 5.764, 14.504], [8.65, 8.45, 7.673], [5.913, 5.393, 8.78], [3.882, 0.342, 9.421], [1.527, 7.68, 17.676], [9.16, 2.747, 10.748], [5.426, 9.695, 11.514], [5.992, 4.791, 10.261], [9.327, 7.315, 11.708], [6.335, 3.218, 10.073], [7.038, 2.917, 6.033], [7.914, 9.581, 9.914], [1.665, 5.462, 7.137], [6.269, 8.362, 11.867], [0.49, 6.124, 23.52], [1.387, 4.584, 17.741], [8.096, 4.034, 18.429], [8.131, 7.865, 21.511], [5.41, 0.87, 21.706], [6.902, 8.622, 16.421], [8.175, 2.613, 23.466], [1.555, 9.462, 19.422], [0.485, 2.624, 23.525], [3.159, 0.826, 16.152], [2.825, 7.836, 19.357], [7.974, 6.924, 15.992], [8.021, 10.033, 15.524], [0.483, 9.626, 23.527], [6.883, 4.364, 23.093], [5.152, 5.746, 18.067], [7.422, 1.163, 14.635], [9.143, 6.497, 19.597], [4.218, 9.399, 19.774], [4.106, 6.009, 19.85], [8.131, 4.362, 21.508], [8.175, 9.61, 23.472], [5.41, 4.37, 21.703], [1.633, 7.875, 23.098], [0.16, 0.872, 21.709], [5.265, 2.259, 18.421], [2.88, 7.881, 21.511], [5.069, 2.216, 16.429], [9.4, 4.851, 16.867], [8.13, 0.861, 21.513], [5.41, 7.873, 21.705], [6.378, 0.54, 18.84], [2.577, 4.512, 16.132], [0.158, 7.874, 21.711], [4.295, 2.62, 21.992], [6.881, 7.865, 23.096], [1.515, 10.265, 16.376], [7.692, 2.365, 17.617], [1.631, 0.874, 23.101], [8.18, 6.109, 23.466], [9.546, 2.619, 21.995], [0.936, 5.304, 15.257], [5.734, 2.618, 23.52], [2.926, 9.626, 23.471], [1.344, 2.823, 19.916], [3.239, 1.355, 18.1], [8.54, 0.97, 18.986], [5.506, 9.239, 18.143], [2.543, 4.3, 19.502], [3.84, 4.205, 17.858], [4.065, 2.697, 19.966], [1.981, 1.026, 19.608], [2.881, 4.372, 21.507], [2.931, 6.125, 23.461], [2.928, 2.628, 23.469], [9.548, 6.118, 21.994], [0.089, 0.804, 18.747], [1.481, 6.154, 19.729], [8.375, 8.398, 14.184], [9.544, 9.621, 21.998], [6.88, 0.865, 23.098], [4.632, 10.088, 16.625], [5.737, 6.118, 23.517], [4.298, 6.121, 21.989], [9.003, 2.782, 19.749], [0.16, 4.369, 21.709], [8.896, 10.411, 17.208], [4.421, 5.638, 15.952], [1.636, 4.372, 23.096], [4.294, 9.622, 21.996], [5.733, 9.618, 23.524], [2.881, 0.879, 21.514], [5.196, 9.987, 9.904], [0.872, 8.012, 13.034], [4.298, 7.577, 17.889], [3.172, 1.071, 12.418], [9.858, 10.466, 14.592], [9.039, 9.307, 19.72], [0.318, 9.5, 17.689], [4.046, 1.046, 14.23], [2.493, 2.73, 15.582], [5.736, 2.166, 14.63], [7.496, 7.012, 12.581], [0.258, 6.236, 18.088], [6.822, 7.836, 19.091], [6.196, 4.09, 14.648], [9.945, 9.045, 13.362], [9.535, 7.695, 17.013], [3.943, 9.76, 12.176], [9.872, 3.225, 14.626], [9.937, 1.634, 13.474], [8.229, 2.532, 12.063], [7.01, 5.732, 17.239], [6.397, 2.145, 11.474], [4.124, 5.209, 13.492]]}, "run_times": ["melt and quench of 2 cells with the learned potential PET-MAD, 64 runs (167 atoms): 3,161 to 8,061 s each on 4 vCPUs (AMD EPYC).", "r²SCAN relaxation, 128 runs (167 atoms): 102 to 1,540 s each on 16 vCPUs (AMD EPYC, Intel Xeon).", "HSE06 single point, 4 runs (167 atoms): 429 to 644 s each on 16 vCPUs (AMD EPYC)."]}